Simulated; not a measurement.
{"formula": "BaGaSb3", "space_group": "Cc", "property": "band gap under pressure", "method": {"name": "r²SCAN+rVV10, from cells of slightly less and more volume with the shape and atoms relaxed, at 0 K", "program": "dft", "known_error": "In our tests of r²SCAN on nine mostly stiff crystals without moments, the gap's dE/d ln V was on average 1.0 eV from the measured one and its dE/dP 7 meV per GPa, though a soft crystal's error per GPa can be many times that."}, "notes": ["The slopes leave out spin–orbit coupling, which can change them.", "The remaining notes are on the crystal's structure and ground state.", "Without spin–orbit coupling, a narrow gap in r²SCAN+rVV10 of a compound of Sb, Te, Hg or Tl can be too wide as well as too narrow."], "caution": "Some of these results are doubtful; see the notes after them.", "structure": {"cell": {"a": 8.126, "b": 9.733, "c": 8.596, "beta": 92.48}, "sites": [["Ba", "4a", 0, 0.1475, 0], ["Ga", "4a", 0.0373, 0.4833, 0.5613], ["Sb", "4a", 0.2956, 0.3663, 0.1441], ["Sb", "4a", 0.3366, 0.0142, 0.3013], ["Sb", "4a", 0.4886, 0.2541, 0.9053]], "relaxed_in": "r²SCAN+rVV10", "starting_structure": "a calculated one from the Alexandria database"}, "values": {"gap_slope_with_pressure_meV_per_GPa": -49.3, "gap_slope_with_log_volume_eV": 1.56, "least_direct_gap_slope_with_log_volume_eV": 0.43, "hydrostatic_bulk_modulus_GPa": 31.6}, "ground_state": {"method": "r²SCAN+rVV10", "program": "dft", "energy_above_hull_meV_per_atom": 114, "band_gap_eV": 0.89, "band_gap_with_spin_orbit_eV": 0.79, "magnetic_order": "none"}, "notes_on_the_results": {"notes": ["With 2% less and more volume (steps of 0.02 in ln V), and the shape and atoms relaxed, the pressure changes by +0.66 and −0.60 GPa, which is a bulk modulus of 31.6 GPa. Each 1% of volume changes a by 0.56%, b by 0.29% and c by 0.15%, and the angles too.", "The r²SCAN+rVV10 gap changes by −32 meV when squeezed and by +30 meV when stretched, so dE/d ln V is 1.56 eV and dE/dP is −49.3 meV per GPa.", "The least direct gap changes by −10 meV when squeezed and by +7 meV when stretched, so its dE/d ln V is 0.43 eV and its dE/dP is −13.8 meV per GPa.", "A slope of under 1 eV in the volume is within the method's error, so even its sign is unsure."]}, "run_times": {"this_property": ["r²SCAN+rVV10 relaxation in a fixed cell, 7 runs (10 atoms, 135 k-points): from 12 s (3 steps) to 45 s (8 steps) on 16 vCPUs (AMD EPYC), summing to 3.7 min.", "r²SCAN+rVV10 single point with band energies, 3 runs (10 atoms, bands at 58 k-points): from 13 s to 18 s (both of those: 75 k-points) on 16 vCPUs (AMD EPYC), summing to 44 s.", "Together these used 71 vCPU-minutes."]}}